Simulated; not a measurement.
{"formula": "K2Y2ZrSe6", "space_group": "C2/m", "property": "effective masses", "method": {"name": "r²SCAN+rVV10 without spin–orbit coupling or phonons, as the bare bands' conductivity masses, averaged over each edge's carriers at 300 K", "program": "The DFT code and BoltzTraP2 26.3.1", "known_error": "In our tests against HSE06 with spin–orbit coupling, r²SCAN's mean masses were 8% off for the electrons of 12 semiconductors and 13% off for the holes of nine, which were mostly too light."}, "notes": ["A carrier's mass is the harmonic mean over directions.", "The distance to the next band is the least at one k-point, among the states within 0.1 eV of the edge.", "Coordinates of k are in the reciprocal axes of the conventional cell.", "The remaining notes are on the crystal's structure and ground state.", "The gap in r²SCAN+rVV10 is typically 20 to 30% too narrow, by our tests."], "structure": {"cell": {"a": 7.032, "b": 12.095, "c": 8.05, "beta": 107.37}, "sites": [["K", "4g", 0, 0.1706, 0], ["Y", "4h", 0, 0.3331, 0.5], ["Zr", "2c", 0, 0, 0.5], ["Se", "4i", 0.2487, 0, 0.2982], ["Se", "8j", 0.2296, 0.1586, 0.7033]], "relaxed_in": "r²SCAN+rVV10", "starting_structure": "a calculated one from the Alexandria database"}, "values": {"electron_mass_mₑ": 0.74, "electron_masses_by_direction_mₑ": {"along b": 0.48, "at 4° from the normal to the bc plane": 0.75, "at 4° from c": 1.6}, "electron_density_of_states_mass_mₑ": 1.2, "effective_density_of_conduction_states_at_300_K_per_cm3": 3.5e+19, "conduction_bottom_at": "zone-boundary point k = (0, 1, 0)", "distance_to_the_next_conduction_band_eV": 0.26, "hole_mass_mₑ": 0.66, "hole_masses_by_direction_mₑ": {"along b": 0.43, "along a": 0.48, "normal to the ab plane": 8.7}, "hole_density_of_states_mass_mₑ": 1.3, "effective_density_of_valence_states_at_300_K_per_cm3": 3.8e+19, "valence_top_at": "Γ", "distance_to_the_next_valence_band_eV": 0.0}, "ground_state": {"method": "r²SCAN+rVV10", "program": "dft", "energy_above_hull_meV_per_atom": 12, "magnetic_order": "none"}, "run_times": {"this_property": ["r²SCAN+rVV10 single point with band energies, 6 runs (11 atoms, 30 k-points): from 6 s (bands at 55 k-points) to 22 s (bands at 320 k-points) on 16 vCPUs (AMD EPYC), summing to 97 s.", "BoltzTraP2, band interpolation and Boltzmann transport (11 atoms, 6 bands, 663 irreducible k-points): 31 s on 4 vCPUs (AMD EPYC).", "Together these used 28 vCPU-minutes."]}}